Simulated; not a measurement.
{"formula": "La2NiAgC", "space_group": "P4/mmm", "property": "Bader charges", "method": {"name": "r²SCAN, with Bader's analysis of the density", "program": "our DFT code", "known_error": "In our tests on over 100 crystals, our DFT code's and VASP's mean charges of an element differed by 0.01 e in the median, and by about 0.3 e at most, in perchlorates, where our DFT code's match a calculation with all the electrons."}, "notes": ["A Bader charge is not an oxidation state: in a salt it's usually smaller, and in an alloy it also counts how the atoms share the space.", "Our own script averages the atoms' charges, and gives any maximum of the density on a bond between two like atoms of a non-metal or metalloid to those atoms.", "Electrons between the atoms, as in an electride, count as an atom's unless the density has a maximum there."], "values": {"mean_charges_e": {"La": 1.44, "Ni": -0.25, "Ag": -1.16, "C": -1.46}, "mean_basin_volumes_Å3": {"La": 23.0, "Ni": 17.9, "Ag": 29.1, "C": 13.9}}, "structure": {"cell": {"a": 5.412, "c": 3.65}, "sites": [["La", "2e", 0, 0.5, 0.5], ["Ni", "1a", 0, 0, 0], ["Ag", "1c", 0.5, 0.5, 0], ["C", "1b", 0, 0, 0.5]], "relaxed_in": "r²SCAN", "starting_structure": "a calculated one from the Alexandria database"}, "ground_state": {"method": "r²SCAN", "program": "our DFT code", "energy_above_hull_meV_per_atom": 22, "magnetic_order": "none"}, "run_times": {"this_property": ["Our DFT code, r²SCAN single point with Bader charges (5 atoms, 800 k-points): 16 s on 4 vCPUs (AMD EPYC)."]}}